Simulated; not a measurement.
{"formula": "Mg3Pd2Ga4", "space_group": "C2/m", "property": "optical response and colour of a metal", "method": {"name": "r²SCAN", "program": "dft", "known_error": "In our tests on 21 metals, its reflectance near 633 nm missed the measured one by 4 percentage points in the median, but by 19 to 28 in copper, TiN and AuAl₂, and in an earlier test by 38 in VN."}, "notes": ["The spectrum is that of independent particles, without local fields or spin–orbit coupling. The free electrons' damping isn't calculated, but taken as 0.1 eV. The transitions between bands are smeared by 0.1 eV, and their lifetimes, which would smooth peaks and dips, are left out.", "A reflectance is a flat surface's at normal incidence, and the colour is that of its mirror reflection in daylight. They and ε are means over polarisations. The film is free-standing and has that mean ε, and the sunlight is AM1.5G. The sphere is far smaller than the wavelength, and a value for a range is a mean over photon energy.", "The lowest plasmon is taken as the first energy at which ε₁ rises through zero with an ε₂ under 2, or under 5 if that zero is sharp. The strongest peak of energy loss can lie far higher. Over 8 eV ε₁ often grazes zero, so the plasmon can be many eV wide, and another zero could have counted. Its energy hasn't been tested against measurement."], "structure": {"cell": {"a": 9.697, "b": 4.374, "c": 7.492, "beta": 106.89}, "sites": [["Mg", "2a", 0, 0, 0], ["Mg", "4i", 0.4572, 0, 0.6779], ["Pd", "4i", 0.2486, 0, 0.267], ["Ga", "4i", 0.1426, 0, 0.561], ["Ga", "4i", 0.3096, 0, 0.944]], "relaxed_in": "r²SCAN", "starting_structure": "a calculated one from the Alexandria database"}, "values": {"unscreened_plasma_energy_of_free_electrons_eV": 6.1, "least_unscreened_plasma_energy_over_polarisations_eV": 5.38, "polarisation_of_plasmon_and_onset": "in the direction in which the crystal conducts best", "lowest_plasmon_eV": 14.05, "interband_onset_eV": null, "reflectance_percent": {"450 nm": 61, "550 nm": 63, "633 nm": 65, "650 nm": 65}, "permittivity_at_633_nm": {"ε1": -9.5, "ε2": 25}, "interband_ε2": {"0.5 eV": 62, "0.75 eV": 39, "1 eV": 31, "1.25 eV": 30, "1.5 eV": 26, "2 eV": 23, "3 eV": 13, "5 eV": 5.3}, "plasmonic_quality_−ε1/ε2_at_633_nm": 0.39, "colour_CIELAB": {"L*": 84, "a*": 2, "b*": 2, "C*": 3}, "sunlight_absorbed_by_an_opaque_piece_percent": 32, "daylight_through_a_10_nm_film_percent": 21, "width_of_hyperbolic_range_eV": 0.0, "absorption_of_a_small_sphere_in_water_um2_per_um3": {"400 to 700 nm": 14, "700 to 1350 nm": 4.4}, "mean_interband_ε2_from_800_to_2500_nm": 35}, "ground_state": {"method": "r²SCAN", "program": "dft", "energy_above_hull_meV_per_atom": 26, "magnetic_order": "none"}, "notes_on_the_results": {"notes": ["The free electrons' plasma energy is 6.10 eV (6.5 along b, 6.3 along c and 5.4 perpendicular to the bc plane). The plasmon is given for light polarised in the direction in which the crystal conducts best. With the transitions between bands, the lowest plasmon lies at 14.05 eV, where that polarisation's ε₁ rises through zero and ε₂, with the free electrons' part, is 0.52.", "For light polarised in the direction in which the crystal conducts best, the ε₂ of the transitions between bands is already over 1 at 0.3 eV, the lowest energy that is looked at, so no onset is given. A clear window, in which it stays under 1 just above the plasmon, is looked for only where the plasmon lies under 5 eV.", "At 633 nm, depending on the polarisation, the reflectance runs from 62 to 68%, a contrast of 6 points.", "The absorption of a small sphere of it in water has no strong, clear peak between 0.5 and 5 eV, but rises to 101 μm² per μm³ by 5 eV. The sphere's plasmon needs ε₁ near −3.5 and a small ε₂.", "The remaining notes are on the crystal's structure and ground state.", "The crystal's relaxation began in space group P-1 with 9 atoms in the primitive cell, and ended within 0.03 Å of the higher symmetry of space group C2/m.", "Another structure of this formula, one from Alexandria in space group C2/m too but with its atoms arranged differently, lies 17 meV per atom below the crystal."]}, "run_times": {"this_property": ["r²SCAN single point with independent-particle optics (9 atoms, 400 k-points, 116 bands, k·p interpolation between the k-points): 66 s on 16 vCPUs (AMD EPYC)."]}}